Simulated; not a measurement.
{"formula": "Li8TaNb7O24", "space_group": "R3", "property": "point defect", "of": {"defect": "Nb vacancy", "site": ["Nb", "9b", 0.1666, 0.8334, 0.1135]}, "method": {"name": "r²SCAN supercell at one k-point, searched from several starting structures in PBEsol, relaxed in VASP, given its energies by single points in our DFT code, corrected for its size, and set against HSE06's band edges, with VASP's changes of energy in a larger supercell of 160 atoms", "program": "VASP 6.6.1 for the supercells' structures, with our DFT code for their energies, our DFT code for the band edges and the permittivity, and pydefect 0.10.1 for the correction", "known_error": "This sort of defect wasn't checked systematically, but donors' levels deeper than 0.1 eV were 0.4 eV from measured ones on average, and anion vacancies' 0.6 eV; formation energies were 0.5 eV off for Schottky and Frenkel pairs, nearly all in halides, and a like calculation of neutral oxygen vacancies was 0.8 eV off; those tests had no larger supercell. All those tests but the oxygen vacancies' had VASP's energies for the supercells, and not our DFT code's. The cells weren't relaxed again in our DFT code, which would usually change the energies only slightly."}, "notes": ["But for a few atoms, the crystal's cell is nearly 4 copies of a smaller one. The smaller cell's bands and phonon branches are folded into this one's zone, so a gap may be direct, or a state or mode lie at Γ, only by that folding.", "The remaining notes are on the crystal's structure and ground state.", "In a wide-gap oxide of Ti, V, Nb, Ta, Mo or W, the gap in r²SCAN is typically 0 to 15% below the measured edge of absorption, by our tests."], "caution": "Some of these results are doubtful; see the notes after them.", "structure": {"cell": {"a": 10.274, "c": 13.874}, "sites": [["Li", "3a", 0, 0, 0], ["Li", "3a", 0, 0, 0.4978], ["Li", "9b", 0.0001, 0.4999, 0.4984], ["Li", "9b", 0.1666, 0.8326, 0.3323], ["Ta", "3a", 0, 0, 0.7836], ["Nb", "3a", 0, 0, 0.2802], ["Nb", "9b", 0.0021, 0.5017, 0.281], ["Nb", "9b", 0.1666, 0.8334, 0.1135], ["O", "9b", 0.0222, 0.1717, 0.2171], ["O", "9b", 0.022, 0.3508, 0.7168], ["O", "9b", 0.0225, 0.6721, 0.2174], ["O", "9b", 0.0237, 0.8515, 0.7173], ["O", "9b", 0.1494, 0.4777, 0.217], ["O", "9b", 0.1497, 0.6719, 0.7173], ["O", "9b", 0.1616, 0.0185, 0.8834], ["O", "9b", 0.1615, 0.1445, 0.3839]], "relaxed_in": "r²SCAN", "starting_structure": "an ordered model of a disordered alloy, made by putting other elements into a structure from the Materials Project or the Crystallography Open Database and relaxing it with the learned potential PET-OMat"}, "values": {"host_band_gap_eV": 5.04, "stable_charges": null, "transition_levels": [{"charges": "+2/0", "above_valence_band_eV": null, "below_conduction_band_eV": null}, {"charges": "0/-5", "above_valence_band_eV": 2.45, "below_conduction_band_eV": 2.59}], "formation_energy_with_fermi_level_at_valence_band_top_eV": {"+3": null, "+2": 3.22, "+1": 5.0, "0": 6.12, "-1": 8.58, "-2": null, "-3": null, "-4": null, "-5": null}, "formation_energy_with_fermi_level_in_mid_gap_eV": null, "growth_for_these_energies": {"favours_the_defect": "most", "chemical_potentials_from_elements_at_0_K_eV": {"Nb": -7.71}, "in_equilibrium_with": ["O₂ gas at 1000 K and 1 bar", "solid LiNbO₃ from the Materials Project", "solid Li₃NbO₄ from the Materials Project"]}, "opposite_growth": {"chemical_potentials_from_elements_at_0_K_eV": {"Nb": -1.31}, "in_equilibrium_with": ["solid LiNbO₃ from the Materials Project", "solid LiNb₃O₈ from the Materials Project", "solid LiNbO₂ from the Materials Project"], "adds_to_formation_energy_eV": 6.4}, "unpaired_electrons": {"+2": 1, "0": 1, "-5": null}}, "ground_state": {"method": "r²SCAN", "program": "our DFT code", "energy_above_hull_meV_per_atom": 0, "magnetic_order": "none"}, "notes_on_the_results": {"notes": ["Charges from +3 to −5 were calculated, in a supercell of 80 atoms whose images lie 10.3 Å apart. There, at one mean-value k-point, away from Γ, VASP relaxed 233 defect structures with PBEsol, and then, with r²SCAN, the best at each charge that the defect held. A relaxation stops, often at its first step in the second functional, once it is predicted to gain under 4 meV more in the first or 8 meV in the second, and that gain is counted. One that runs out of steps may have up to 50 meV left. The size correction (after Kumagai and Oba) uses a static permittivity of 25 to 40 by axis. Each of three sites of Nb had its own search through the charges. The numbers here are for the site Nb3, on which the defect costs least in r²SCAN, to within 0.1 eV, in mid-gap.", "Aligned by the mean electrostatic potential, HSE06's valence-band top lies 0.72 eV below r²SCAN's, and its conduction-band bottom 0.37 eV above r²SCAN's, whose gap is 3.95 eV with the supercell's settings. These values leave out spin–orbit coupling, which narrows the ground state's gap by 0.05 eV. Unless it is said below, a deep level stays put while those edges move, so its depth changes by that edge's shift.", "The formation energies and levels are from single points in our DFT code with r²SCAN, at the same k-point, on the structures that VASP relaxed: the perfect cell's and the defect's at charges of +3, +2, +1, 0, −1, −2, −3, −4 and −5. The elements' energies are our DFT code's too, as the chemical potentials are. The structures, the spins, the orbitals that decide which states count, the changes in the larger supercell and the relaxation that follows a capture are VASP's. So are r²SCAN's own gap and band edges above. Any other structure's energy is VASP's, plus the two codes' difference at the nearest of those charges.", "With r²SCAN, VASP also relaxed the states that are stable or nearly so in a larger supercell, of 160 atoms whose images lie 12.7 Å apart, and corrected them likewise. That changed their energies by +0.21 eV at +3, +0.23 eV at +2, +0.08 eV at +1, 0.00 eV at 0, +0.01 eV at −1, +0.05 eV at −2, 0.00 eV at −3, +0.06 eV at −4 and +0.11 eV at −5. The results include those changes, while the structures, the relaxation that follows a capture and any other state's energy are the first cell's. A still larger cell might move (+2/0) and the formation energy by up to as much again, either way.", "The level (0/−5) takes more than one electron at once (negative U), and there the charge −1 lies 0.01 eV higher, −2 lies 0.43 eV higher, −3 lies 0.87 eV higher and −4 lies 0.47 eV higher.", "At a charge of −5, its 6 nearest O (at first 1.88 to 2.14 Å away) move about 0.2 Å outwards. At a charge of 0, with one unpaired electron and 94% of the atoms' spin on three O, one O atom nearby moves 1.8 Å, into the empty site, and then has 2 O at 1.34 to 1.37 Å. At a charge of +2, with one unpaired electron and 92% of the atoms' spin on four O, one O atom nearby moves 2.1 Å, into the empty site, and then has 2 O at 1.30 to 1.55 Å, while one other O atom moves 1.3 Å, and 4 atoms have between them formed 3 O–O bonds of 1.30 to 1.55 Å.", "At a charge of 0 the defect can capture an electron from the conduction-band bottom, which frees 2.58 eV. Its luminescence isn't settled, since with the atoms held the charge of −1 didn't stay on the defect, so these numbers are only for information. The atoms then rearrange, by 9.5 amu^½ Å in mass-weighted distance, and give 2.42 eV to phonons, so the emission peaks at 0.16 eV. Of that relaxation, 0.25 eV is the correction for the cell's size, mostly for the ions' polarisation beyond it. The motion and its forces are only those within the cell. An atom moves by 1.5 Å or more, so that distance is too long if a like site lies nearer. By the forces that set off that motion, the phonons' mean energy is 12 meV, and so the Huang–Rhys factor is 199. That makes the band 0.40 eV wide at half its height in the cold, and 0.84 eV at 300 K. The two states' parabolas cross 0.00 eV up, which is the classical barrier to capture without light. Any error in HSE06's gap passes into these energies. This capture is at the level (0/−1), 2.45 eV above the valence-band top and 2.58 eV below the conduction-band bottom. That isn't among the levels above, since the state at a charge of −1 misses being stable by 0.01 eV where it comes nearest. In that state, with two unpaired electrons and 86% of the atoms' spin on two O, one O atom nearby moves 1.6 Å towards the site, and then has 1 O at 1.25 Å.", "At a charge of +1 at least one starting structure didn't settle, or rearranged the whole cell, and is left out. At a charge of −3 or above, the vacancy's holes can bond the anions around it in many ways. So further starting structures brought those anions together, or moved one towards the empty site. The most promising new structures, if any, were also relaxed in r²SCAN, and count where it finds them clearly lower. A still lower one isn't ruled out. At a charge of −5 the correction for the cell's size is 2.1 eV. It takes the charge as a point, and hasn't been tested here at so high a charge, so what rests on that state is less sure than usual.", "With the Fermi level at the valence-band top, Ta on Nb's site and a distant vacancy of Ta together cost 4.7 eV less by VASP, so there this vacancy may turn into such a pair. With the Fermi level at the valence-band top, Li on Nb's site and a distant vacancy of Li together may cost less, so there this vacancy may turn into such a pair.", "O₂ is taken as no richer than at 1000 K and 1 bar, and all else is at 0 K. With the Fermi level near enough to the conduction-band bottom its energy is below zero, so it would form until it had pushed the Fermi level back.", "The size correction reaches 2.1 eV in the first supercell, so the energy at a charge of −4 and −5 is less sure. Each charge's spin was chosen at a k-point that splits degenerate levels, and in PBEsol unless another came close there, so a higher one may be the true one. Only the nearest neighbours are listed, so longer bonds may be left out. An element's sites are numbered in the order in which the structure lists them. In such a compound of Nb and Ta, HSE06's gap may be too wide as well as too narrow, and the levels' depths err with it. The edges' error also passes into the formation energies of charged states, and of those with a shallow or localised carrier.", "Separate calculations, on this crystal or similar ones, suggest that, at a charge of +3, −2, −3, −4 or −5, the vacancy may have a lower structure than this search found, in which an atom of another element has left its own site for the empty one. So the values that this is estimated to change most aren't given, and others may be off by some tenths of an eV. The other values and notes are for the structures that were found, which may persist behind a barrier that wasn't calculated."]}, "run_times": {"this_property": ["Our DFT code, HSE06 single point with band energies (40 atoms, 3×3×3 k-mesh, bands at 6 k-points): 4.4 min on 16 vCPUs (AMD EPYC).", "Our DFT code, r²SCAN single point with band energies (40 atoms, 54 k-points, bands at 4 k-points): 17 s on 16 vCPUs (AMD EPYC).", "Our DFT code, r²SCAN DFPT Γ-point phonons, permittivity and Born charges with their ground state (40 atoms, 3×3×3 k-mesh, further k-points of its own for the field's response): 2.0 min on 16 vCPUs (AMD EPYC).", "pydefect, finite-size charge corrections, 277 runs: 1 to 4 s each on 4 vCPUs, summing to 12 min.", "Our DFT code, r²SCAN single point, 10 runs (1 k-point): from 16 s (80 atoms) to 1.8 min (79 atoms, spin-polarised, charged cell) on 4 vCPUs (Intel Xeon), summing to 11 min.", "Its runs, timed or not, include those on the perfect crystal, and any on an element, but not those behind its hull of competing phases."]}}